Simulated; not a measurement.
{"formula": "La4IrAg3", "space_group": "P4/mmm", "property": "Bader charges", "method": {"name": "r²SCAN, with Bader's analysis of the density", "program": "our DFT code", "known_error": "In our tests on over 100 crystals, our DFT code's and VASP's mean charges of an element differed by 0.01 e in the median, and by about 0.3 e at most, in perchlorates, where our DFT code's match a calculation with all the electrons."}, "notes": ["Sites are numbered by element in the order of the structure's list, and are given only where an element's atoms differ by 0.05 e or more.", "A Bader charge is not an oxidation state: in a salt it's usually smaller, and in an alloy it also counts how the atoms share the space.", "Our own script averages the atoms' charges, and gives any maximum of the density on a bond between two like atoms of a non-metal or metalloid to those atoms.", "Electrons between the atoms, as in an electride, count as an atom's unless the density has a maximum there.", "The values leave out spin–orbit coupling."], "structure": {"cell": {"a": 3.711, "c": 15.371}, "sites": [["La", "2g", 0, 0, 0.1083], ["La", "2g", 0, 0, 0.3708], ["Ir", "1c", 0.5, 0.5, 0], ["Ag", "1d", 0.5, 0.5, 0.5], ["Ag", "2h", 0.5, 0.5, 0.2454]], "relaxed_in": "r²SCAN", "starting_structure": "a calculated one from the Alexandria database"}, "values": {"mean_charges_e": {"La": 1.34, "Ir": -1.75, "Ag": -1.2}, "charges_of_unlike_sites_e": {"La1": 1.39, "La2": 1.29, "Ag1": -1.28, "Ag2": -1.17}, "mean_basin_volumes_Å3": {"La": 23.5, "Ir": 28.8, "Ag": 29.6}}, "ground_state": {"method": "r²SCAN", "program": "our DFT code", "energy_above_hull_meV_per_atom": 65, "magnetic_order": "none"}, "run_times": {"this_property": ["Our DFT code, r²SCAN single point with Bader charges (8 atoms, 400 k-points): 30 s on 4 vCPUs (AMD EPYC)."]}}